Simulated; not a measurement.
{"material": "amorphous As₂₈Sb₂₃Se₂₅Te₂₄", "family": "infrared chalcogenide glasses", "design": {"base": "As", "second": "Se", "second_percent": 25, "third": "Sb", "third_percent": 23, "fourth": "Te", "fourth_percent": 24}, "nominal_atomic_percent": {"As": 28.0, "Sb": 23.0, "Se": 25.0, "Te": 24.0}, "method": "One cell of this glass, which learned potentials quenched from the melt and DFT then relaxed. One cell's values scatter about the glass's. The melts were cooled under a load, which was chosen to bring six trial glasses near their measured densities. So fast a quench leaves more disorder than a real glass has, and the composition may really crystallise or unmix. VASP then calculated the cells in r²SCAN+rVV10 at one k-point, without spin. A cell counts as relaxed if no force is over 0.15 eV/Å. A learned potential proposes how the ions follow a strain or a field, and directions in which it slides are pinned. That can leave one cell's modulus a fifth too high. The moduli are Voigt's averages, an upper bound. Neighbours are counted within 0.4 Å of the sum of their covalent radii but not across four-membered rings, and their means are over the atoms. The mean bond length averages each kind of bond's median. The formation energy is from the elements' crystals and molecules, whose runs had their own cutoff and k-meshes, with no correction. The electrons' responses are plain r²SCAN's. The spectrum is of independent electrons on a finer mesh, with the empty bands raised by HSE06's shift. Tauc's line is fitted where α is 100,000 to 400,000 per cm. The index is at 1550 nm, from that spectrum alone. The index leaves out the defects' absorption, below the Tauc gap or under 0.25 eV in r²SCAN. A nearly gapless cell's index can be a fifth from the others'.", "check_against_measurements": {"summary": "Against measurements on chalcogenide films and glasses, this method's mean error, and its root-mean-square error in a change, were: density 3% low and 4% (32 cases, and 1 with no value); Young's modulus 14% low and 20% (32 cases); index 7% high and 11% (18 cases); dielectric constant κ 4% high and 24% (8 cases, and 2 with no value); Tauc gap 22% low and 29% (27 cases). Over amorphous materials of all sorts, they were 1% high and 2% for 50 bond lengths, and 1% high and 13% for 53 coordination numbers. Between like materials the Tauc gap did no better than predicting no change. There were too few cases to judge dielectric constant κ. No formation energy or thermal conductivity was compared.", "properties": {"density": {"bar": "met", "least_change_taken_as_resolved": "10%"}, "Young's modulus": {"bar": "missed, with an error in a change of 20%, against a bar of 13% and 44% for predicting no change", "least_change_taken_as_resolved": "22%"}, "refractive index": {"bar": "missed, with an error in a change of 11%, against a bar of 3.5% and 22% for predicting no change", "least_change_taken_as_resolved": "13%"}, "mean bond length": {"bar": "missed, with an error in a change of 2.7% among films, against a bar of 2% and 22% for predicting no change", "least_change_taken_as_resolved": "4%"}, "mean coordination number": {"bar": "missed, with an error in a change of 13% (15% among films), against a bar of 10% and 69% for predicting no change", "least_change_taken_as_resolved": "17%"}}, "failed": {"Tauc gap, between like materials": "an error in a change of 29%, against a bar of 9% and 24% for predicting no change"}}, "atoms_in_the_cell": {"As": 29, "Sb": 23, "Se": 25, "Te": 24}, "density_g_per_cm3": 5.371, "youngs_modulus_gpa": 17.701, "mean_coordination": 2.653, "mean_bond_length_angstrom": 2.661, "formation_energy_ev_per_atom": -0.019, "static_dielectric_constant": 29.504, "refractive_index": 4.086, "tauc_gap_ev": 0.838, "bulk_modulus_gpa": 17.62, "shear_modulus_gpa": 6.642, "electronic_dielectric_constant": 14.152, "hse06_gap_between_levels_at_gamma_ev": 0.91, "failures": [], "structure_from_the_learned_potential": {"cubic_cell_side_angstrom": 14.5, "positions_angstrom": {"As": [[11.749, 10.931, 6.376], [4.088, 10.933, 2.478], [6.913, 13.614, 0.363], [2.708, 0.185, 11.593], [4.395, 0.273, 2.728], [6.232, 1.206, 1.405], [12.82, 9.588, 4.549], [5.112, 0.62, 11.292], [13.878, 6.412, 4.588], [1.947, 13.508, 4.59], [9.001, 0.31, 14.229], [1.297, 13.912, 8.546], [2.874, 0.99, 5.778], [12.822, 13.19, 6.226], [8.373, 10.668, 5.903], [4.103, 4.621, 5.857], [0.676, 12.536, 6.537], [12.573, 13.315, 3.814], [3.542, 13.93, 7.572], [0.719, 9.682, 6.726], [4.423, 9.247, 11.684], [8.065, 1.723, 3.018], [9.828, 0.259, 2.033], [13.32, 10.36, 8.231], [5.87, 3.161, 4.777], [10.592, 8.66, 3.825], [2.678, 11.708, 13.74], [7.445, 3.104, 6.717], [5.21, 0.805, 4.982]], "Sb": [[7.649, 13.884, 8.365], [11.865, 9.279, 12.044], [8.012, 6.802, 7.105], [11.841, 2.031, 1.815], [7.202, 3.918, 9.906], [4.564, 8.33, 5.913], [5.242, 10.696, 13.758], [0.598, 6.099, 12.375], [4.663, 2.969, 14.468], [1.853, 5.638, 1.5], [14.265, 5.616, 8.729], [10.764, 3.074, 8.934], [3.123, 4.094, 10.391], [6.822, 8.142, 11.145], [6.212, 6.518, 13.971], [8.48, 4.354, 2.404], [4.894, 11.006, 9.645], [13.505, 2.681, 5.598], [8.583, 9.781, 0.151], [10.913, 14.009, 10.68], [12.598, 13.133, 13.937], [14.168, 1.962, 10.705], [12.637, 7.457, 0.547]], "Se": [[3.214, 10.215, 4.595], [2.88, 14.111, 13.909], [0.435, 4.281, 4.131], [8.406, 7.21, 0.634], [11.239, 2.627, 4.327], [4.632, 8.961, 1.219], [1.928, 11.381, 1.465], [1.57, 3.404, 12.367], [13.543, 11.263, 3.006], [9.284, 11.978, 4.105], [12.32, 0.882, 8.822], [12.488, 3.99, 10.811], [11.154, 9.91, 0.505], [12.455, 4.71, 6.957], [5.302, 5.685, 7.636], [6.856, 9.215, 8.807], [10.002, 12.762, 13.459], [5.705, 4.836, 1.489], [4.304, 6.381, 4.18], [8.523, 9.914, 12.001], [8.912, 4.721, 5.756], [2.703, 6.734, 13.804], [9.022, 5.703, 9.486], [2.393, 6.543, 10.263], [8.844, 1.938, 10.532]], "Te": [[2.301, 9.556, 8.798], [9.825, 12.119, 8.875], [11.266, 6.312, 2.899], [12.516, 1.318, 13.177], [0.682, 7.889, 2.791], [1.178, 6.989, 6.601], [7.069, 8.7, 4.585], [2.888, 2.395, 2.211], [7.012, 12.439, 2.789], [7.225, 4.135, 12.778], [13.929, 4.778, 0.363], [0.137, 0.35, 3.181], [8.995, 0.986, 6.396], [13.169, 12.378, 11.274], [1.343, 3.185, 8.339], [4.839, 1.373, 8.757], [11.173, 6.643, 12.707], [6.253, 12.086, 6.57], [10.696, 7.918, 6.38], [12.306, 8.224, 9.332], [6.496, 12.905, 11.417], [0.02, 9.019, 13.009], [2.18, 12.26, 10.478], [10.206, 3.776, 0.284]]}}, "structure_relaxed_by_dft": {"cubic_cell_side_angstrom": 14.572, "positions_angstrom": {"As": [[11.847, 10.928, 6.447], [4.11, 11.002, 2.429], [6.946, 13.816, 0.297], [2.743, 0.235, 11.565], [4.488, 0.318, 2.686], [6.318, 1.353, 1.402], [12.915, 9.478, 4.685], [5.154, 0.704, 11.28], [14.109, 6.372, 4.706], [2.006, 13.499, 4.586], [9.098, 0.378, 14.376], [1.344, 14.004, 8.579], [2.893, 0.956, 5.757], [12.942, 13.176, 6.225], [8.406, 10.715, 5.8], [4.074, 4.703, 5.905], [0.758, 12.573, 6.576], [12.688, 13.182, 3.797], [3.599, 14.061, 7.595], [0.811, 9.828, 6.748], [4.366, 9.389, 11.633], [8.111, 1.74, 3.198], [9.843, 0.242, 2.157], [13.508, 10.502, 8.288], [5.809, 3.234, 4.726], [10.592, 8.612, 4.12], [2.585, 11.878, 13.797], [7.378, 3.174, 6.687], [5.265, 0.84, 4.962]], "Sb": [[7.667, 13.947, 8.307], [11.942, 9.303, 12.194], [8.106, 6.866, 7.136], [11.918, 1.932, 1.875], [7.283, 4.079, 10.04], [4.681, 8.335, 5.992], [5.135, 10.825, 13.748], [0.38, 6.14, 12.577], [4.672, 3.029, 14.515], [1.861, 5.559, 1.578], [14.375, 5.539, 8.796], [10.77, 3.089, 8.834], [3.014, 4.091, 10.615], [6.76, 8.22, 11.108], [6.249, 6.588, 14.018], [8.523, 4.479, 2.65], [4.915, 11.124, 9.586], [13.782, 2.626, 5.624], [8.61, 9.856, 0.126], [10.891, 14.092, 10.647], [12.659, 13.269, 13.943], [14.152, 1.943, 10.732], [12.64, 7.498, 0.747]], "Se": [[3.385, 10.279, 4.574], [2.939, 14.294, 13.897], [0.721, 4.282, 4.284], [8.394, 7.298, 0.684], [11.494, 2.525, 4.389], [4.528, 9.059, 1.065], [1.905, 11.499, 1.442], [1.296, 3.33, 12.444], [13.678, 11.097, 3.087], [9.247, 11.978, 3.931], [12.254, 0.866, 8.754], [12.473, 3.981, 10.727], [11.162, 9.945, 0.507], [12.629, 4.623, 6.922], [5.291, 5.846, 7.627], [6.882, 9.263, 8.743], [10.059, 12.854, 13.609], [5.533, 5.002, 1.418], [4.293, 6.431, 4.221], [8.491, 9.936, 12.045], [8.957, 4.713, 5.712], [2.675, 6.462, 13.856], [9.155, 5.801, 9.528], [2.232, 6.502, 10.407], [8.811, 1.975, 10.423]], "Te": [[2.423, 9.544, 8.804], [9.817, 12.177, 8.818], [11.146, 6.273, 3.048], [12.413, 1.373, 13.147], [0.776, 7.859, 2.856], [1.185, 7.064, 6.698], [7.164, 8.628, 4.585], [2.936, 2.431, 2.199], [6.974, 12.509, 2.673], [7.36, 4.203, 12.896], [13.938, 4.772, 0.511], [0.126, 0.231, 3.244], [8.932, 1.09, 6.26], [13.147, 12.471, 11.267], [1.41, 3.128, 8.436], [4.877, 1.461, 8.768], [11.334, 6.63, 12.868], [6.297, 12.152, 6.502], [10.803, 7.896, 6.644], [12.858, 8.315, 9.526], [6.584, 13.082, 11.343], [14.558, 9.043, 13.31], [2.225, 12.336, 10.504], [10.258, 3.761, 0.512]]}}, "run_times": ["melt and quench on a learned NEP in LAMMPS, and an anneal on PET-MAD-S 1.6, 6 runs (99 to 101 atoms): 773 to 1,416 s each on 4 vCPUs (AMD EPYC, Intel Xeon).", "r²SCAN+rVV10 relaxation in VASP, 6 runs (99 to 101 atoms): 360 to 1,486 s each on 16 vCPUs (AMD EPYC, Intel Xeon).", "r²SCAN response to a field in VASP, 4 runs (99 to 101 atoms): 2,487 to 5,585 s each on 16 vCPUs (AMD EPYC, Intel Xeon).", "r²SCAN+rVV10 force constants in VASP, 3 runs (99 to 101 atoms): 615 to 731 s each on 16 vCPUs (AMD EPYC, Intel Xeon).", "r²SCAN+rVV10 elastic constants in VASP, 6 runs (99 to 101 atoms): 670 to 1,680 s each on 16 vCPUs (AMD EPYC, Intel Xeon).", "HSE06 levels in VASP, 4 runs (99 to 101 atoms): 165 to 260 s each on 16 vCPUs (AMD EPYC, Intel Xeon).", "r²SCAN optical spectrum in VASP, 4 runs (99 to 101 atoms): 418 to 687 s each on 16 vCPUs (AMD EPYC, Intel Xeon)."]}